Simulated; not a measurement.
{"formula": "WRu3", "space_group": "I4/mmm", "property": "Bader charges", "method": {"name": "r²SCAN, with Bader's analysis of the density", "program": "our DFT code", "known_error": "In our tests on over 100 crystals, our DFT code's and VASP's mean charges of an element differed by 0.01 e in the median, and by about 0.3 e at most, in perchlorates, where our DFT code's match a calculation with all the electrons."}, "notes": ["A Bader charge is not an oxidation state: in a salt it's usually smaller, and in an alloy it also counts how the atoms share the space.", "Our own script averages the atoms' charges, and gives any maximum of the density on a bond between two like atoms of a non-metal or metalloid to those atoms.", "Electrons between the atoms, as in an electride, count as an atom's unless the density has a maximum there.", "The values leave out spin–orbit coupling."], "caution": "The crystal's structure or ground state is in some doubt; see the notes after the results.", "values": {"mean_charges_e": {"W": 0.87, "Ru": -0.29}, "mean_basin_volumes_Å3": {"W": 13.3, "Ru": 14.4}}, "structure": {"cell": {"a": 3.829, "c": 7.698}, "sites": [["W", "2a", 0, 0, 0], ["Ru", "2b", 0, 0, 0.5], ["Ru", "4d", 0, 0.5, 0.25]], "relaxed_in": "r²SCAN", "starting_structure": "a calculated one from the Open Quantum Materials Database"}, "ground_state": {"method": "r²SCAN", "program": "our DFT code", "energy_above_hull_meV_per_atom": 80, "magnetic_order": "none"}, "notes_on_the_results": {"notes": ["The remaining notes are on the crystal's structure and ground state.", "The crystal lies 80 meV per atom above another structure of this formula, one from the Materials Project in space group P6_3/mmc."]}, "run_times": {"this_property": ["Our DFT code, r²SCAN single point with Bader charges (4 atoms, 3,456 k-points): 17 s on 4 vCPUs (AMD EPYC)."]}}